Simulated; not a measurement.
{"formula": "Ag3GeBr2F6", "space_group": "C2/m", "property": "magnetocrystalline anisotropy and orbital moments", "method": {"name": "r²SCAN with spin–orbit coupling, by second variation with a local stand-in for r²SCAN's exchange–correlation kernel in the spins' response", "program": "dft", "known_error": "On 20 ferromagnetic metals in our tests, given their measured structures and orders, it had the measured easy direction for 15 and the anisotropy constant within a factor of two for 10, but another order can reverse its sign."}, "notes": ["These values belong to the calculated collinear order, which may well not be the real one, and another order would have others.", "The finest k-mesh has 1,536 points, with 117 empty bands and a smearing of 0.1 eV.", "An element's sites are numbered as they come in the structure.", "The remaining notes are on the crystal's structure and ground state.", "Without a U, r²SCAN can turn an insulating oxide or halide with moments into a metal.", "r²SCAN can give a metal moments that are too large, or that the real one lacks, and can choose the wrong order."], "caution": "The crystal's structure or ground state is in some doubt; see the notes after the results.", "values": {"anisotropy_constant_MJ_per_m3": null}, "structure": {"cell": {"a": 12.985, "b": 6.335, "c": 4.896, "beta": 88.8}, "sites": [["Ag", "2a", 0, 0, 0], ["Ag", "4f", 0.25, 0.25, 0.5], ["Ge", "2d", 0, 0.5, 0.5], ["Br", "4i", 0.1927, 0, 0.1152], ["F", "4i", 0.3854, 0, 0.7113], ["F", "8j", 0.0582, 0.295, 0.7058]], "relaxed_in": "r²SCAN", "starting_structure": "a calculated one from the Alexandria database"}, "ground_state": {"method": "r²SCAN", "program": "dft", "energy_above_hull_meV_per_atom": 5, "magnetic_order": "ferromagnetic", "kind_of_order_is_decided_in_this_method": false}, "notes_on_the_results": {"notes": ["None of the figures below is given as a value, since it is an oxide or a halide that comes out as a metal, which is often false and then spoils the anisotropy.", "Spin–orbit coupling is added to the collinear state by second variation. In r²SCAN the spin moments within atomic spheres are Ag1 0.23, Ag2 0.06, Br 0.10 μB.", "The easiest direction comes out as b. Spins along [0.32 0 1] cost 0.046 meV per magnetic atom more, and along [−0.44 0 1], the hardest, 0.080. The barrier between the first two is K = 0.0365 MJ/m³, to within about 0.0234 from the k-points and their smearing.", "Orbital moments within atomic spheres, in second variation, with the spins along b and then along [0.32 0 1], and positive where parallel to the atom's spin: Ag1 0.048 and 0.016; Ag2 0.010 and 0.007; Br 0.005 and 0.010 μB.", "The remaining notes are on the crystal's structure and ground state.", "The magnetic order is undecided, since the lowest states are too close to rank with confidence.", "The ground state's Fermi level lies about 0.4 eV below a gap of about 2.3 eV, with 1 hole between them for every 12 atoms."]}, "run_times": {"this_property": ["r²SCAN single point with force-theorem magnetic anisotropy, 2 runs (12 atoms, 192 k-points, spin-polarised): 69 s and 4.4 min (1,536-point k-mesh for the non-self-consistent bands) on 16 vCPUs (Intel Xeon).", "pymatgen, Ewald sums of magnetic dipoles: 2 s on 4 vCPUs (AMD EPYC).", "Together these used 89 vCPU-minutes."]}}